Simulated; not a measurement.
{"property": "formation energy and charge levels of a defect in a 2D semiconductor or insulator", "host": "monolayer MoSSe (Janus 2H)", "formula": "MoSSe", "defect": "an adatom of Ni on the Se face", "symbol": "Ni_ad", "series": ["Adatoms on the Se face, in monolayer MoSSe, with what is put in changing", "Monolayers with Ni as an adatom, with the host changing"], "method": "Plane-wave PAW DFT in our DFT code, on a free-standing monolayer that repeats only in its plane, with no symmetry and no vibrations. r²SCAN+rVV10 made 110 rough relaxations in a cell of 48 sites at one k-point, from different sites, remade bonds, random moves and net spins, and from the lowest neutral shapes among 120 relaxations in the learned potential PET-MAD and in another. r²SCAN+rVV10 relaxed the lowest few at each charge in the main cell of 108 sites at Γ, and HSE06, which has no dispersion here, relaxed the lowest few of those, and each charge's shape at the next. r²SCAN+rVV10 also tried HSE06's lowest. rev-vdW-DF2 relaxed only r²SCAN+rVV10's lowest, or failing that HSE06's. Each of these three functionals has its own lattice, which is held. Forces were brought under 0.025 eV/Å. The charges from −2 to +2 were tried. The screened hybrid is a single point on HSE06's structure. It is r²SCAN with a share of exact exchange that follows the sheet's calculated screening, from 6% at short range to 100% at long range. Spin–orbit coupling is only in the values that name it, which are single points with any moment along the normal. Each listed charge's lowest state in the main cell was tested by our DFT code's search for lower electronic states. A charged cell is corrected to a lone defect by our own form of the dielectric-slab correction (after Komsa and others, Phys. Rev. X 4, 031044), with r²SCAN+rVV10's static polarisabilities and the far atoms' potentials. The large cell has 243 sites.", "lab_check_and_known_error": "This kind missed its lab check for levels, sites and ionisation energies, and passed it for the type of doping. The levels were measured by tunnelling in Mo and W dichalcogenides on substrates, while these sheets are free, and are themselves uncertain by 0.1 to 0.35 eV. With spin–orbit shifts added, HSE06's one-electron levels missed 21 measured depths by 0.30 eV on average (14% of the gap, against a mark of 10%), mostly by being shallower, and ordered 87% of clearly different pairs rightly. Its charge transition levels missed 12 by 0.29 eV (15%), the screened hybrid's by 0.27 (14%), and both ordered only 55% rightly. HSE06 had the measured type of doping in 24 of 26 cases, and the site, shape or spin in 10 of 14, some of them measured on thicker crystals, and two hosts' ionisation energies missed by 3% on average. Before doubtful measurements were set aside those were 25 of 29, 10 of 15 and, for three hosts, 6%. No formation energy was checked against a measurement. In r²SCAN+rVV10, and mostly in Mo and W dichalcogenides, a cell about twice as large moved formation energies and levels by 0.02 eV on average (under 1% of the mean energy or gap), though a shallow carrier's can move by 0.2. In that functional VASP repeated 49 formation energies to 0.02 eV on average (0.7% of their mean size), and 99 levels to under 0.01 eV (0.3% of the gap). In 59 cases from across this kind, a search with three times the starts found an HSE06 state that was over 0.1 eV lower (4% of a typical gap) at 10 of 195 charges, by up to 0.85 eV, though at none in a Mo or W dichalcogenide.", "definitions": "A defect counts as named while its guests stay near their sites and no other atom leaves its own by most of a bond. Other defects of the same atoms, such as swaps, weren't searched in full. Charge transition levels are thermodynamic, between the lowest shapes and spins found at each charge, and include the weakly screened energy of charging a sheet in vacuum. Of the band gaps, only the screened hybrid's and G₀W₀'s have that energy too, so a level just beyond another method's edge (a negative depth) can be inside a free sheet's gap. The screened hybrid's depths can be a few tenths of an eV too large, as its gap is mostly wider than G₀W₀'s and lacks spin–orbit coupling. A substrate or a dielectric would narrow the gap, and make donors and acceptors shallower. A carrier spreads over the cell if its mean weight on the outer half of the atoms is over 60% of that on all. A charge that is only such a carrier isn't counted, and a method that doesn't hold a charge has no value for its levels. A defect that is positive at mid-gap acts as a donor, and one that is negative as an acceptor, while a neutral one may still be a deep trap. There two charges are given where a level lies within 0.1 eV, and a neutral defect's spread carrier counts as given up. The screening length is 2π times the in-plane polarisability. One-electron levels are Kohn–Sham eigenvalues above that method's valence band, aligned by the far atoms with no charge correction. They're among the ten bands on either side of the last filled one, less those that spread over the cell. Without spin or spin–orbit coupling each holds two electrons. HSE06's solid reservoirs have r²SCAN+rVV10's cells, which are scaled to its own minimum unless they hold layers, chains or molecules. In a limit that is rich in one of the host's elements, the monolayer sets the other's, and no further compound is considered. A method in which the monolayer is unstable against its elements has no such limits. Heights count from the bent sheet, and nearest atoms are in Å from the defect's middle, with z along the normal. Moments are Hirshfeld's. A small v is a vacancy.", "notes": ["The functionals differ over magnetic metals, and HSE06 suits them least, so formation energies from metallic Ni are less sure, though the levels don't rest on that. In HSE06, r²SCAN+rVV10 and rev-vdW-DF2 that metal has 0.9, 0.7 and 0.6 μB, and a cohesion of 3.4, 4.8 and 4.9 eV an atom.", "At the charge +2, HSE06 didn't hold a further hole at the defect.", "At the charge -1, HSE06 didn't hold a further electron at the defect.", "At the charge -2, r²SCAN+rVV10 didn't hold a further electron at the defect, though a run held it with the same atoms as another defect."], "host_values": {"vacuum": "Energies count from the mean of the two faces' vacuum levels. In HSE06 that of the S face, at positive z, lies 0.78 eV above the Se face's.", "lattice_constants_Å": {"HSE06": [3.215], "r²SCAN+rVV10": [3.237], "rev-vdW-DF2": [3.236]}, "bonds_in_HSE06_Å": {"Mo–S": [2.4], "Mo–Se": [2.5]}, "band_gap_eV": {"HSE06": 2.1, "screened hybrid": 2.59, "r²SCAN+rVV10": 1.67, "rev-vdW-DF2": 1.61, "r²SCAN+rVV10 with spin–orbit coupling": 1.6, "G₀W₀ from r²SCAN, on HSE06's structure": 2.33}, "valence_band_from_the_vacuum_eV": {"HSE06": -6.07, "screened hybrid": -6.33, "r²SCAN+rVV10": -5.88, "rev-vdW-DF2": -5.86, "r²SCAN+rVV10 with spin–orbit coupling": -5.82}, "static_screening_length_in_r²SCAN+rVV10_Å": 46.3, "formation_energy_eV_per_formula_unit": {"HSE06": -2.58, "r²SCAN+rVV10": -2.38, "rev-vdW-DF2": -2.23}}, "formation_energy_when_neutral_eV": {"from fcc Ni": {"HSE06": 1.94, "r²SCAN+rVV10": 2.11, "rev-vdW-DF2": 1.96, "r²SCAN+rVV10 in the large cell": 2.11}}, "energy_released_as_the_free_neutral_atom_joins_the_sheet_eV": {"HSE06": 1.43, "r²SCAN+rVV10": 2.74, "rev-vdW-DF2": 2.91, "r²SCAN+rVV10 in the large cell": 2.74}, "charge_with_the_Fermi_level_at_mid_gap": {"HSE06": "0", "screened hybrid": "0", "r²SCAN+rVV10": "0", "rev-vdW-DF2": "0"}, "charges_stable_within_the_gap": {"HSE06": [1, 0], "screened hybrid": [1, 0]}, "charge_transition_levels": [{"transition": "(+1/0)", "from_the_vacuum_eV": {"HSE06": -5.3, "screened hybrid": -5.81, "r²SCAN+rVV10": -5.96, "rev-vdW-DF2": -6.12, "r²SCAN+rVV10 with spin–orbit coupling": -5.95, "r²SCAN+rVV10 in the large cell": -5.95}, "above_the_valence_band_eV": {"HSE06": 0.77, "screened hybrid": 0.53, "r²SCAN+rVV10": -0.08, "rev-vdW-DF2": -0.25, "r²SCAN+rVV10 with spin–orbit coupling": -0.14, "r²SCAN+rVV10 in the large cell": -0.07}, "below_the_conduction_band_eV": {"HSE06": 1.34, "screened hybrid": 2.07, "r²SCAN+rVV10": 1.75, "rev-vdW-DF2": 1.87, "r²SCAN+rVV10 with spin–orbit coupling": 1.73, "r²SCAN+rVV10 in the large cell": 1.74}}], "agreement_of_the_methods": "HSE06, r²SCAN+rVV10 and rev-vdW-DF2 agree on the sign of the formation energy from the elements, and span 0.17 eV, or 8% of the largest. HSE06, screened hybrid, r²SCAN+rVV10 and rev-vdW-DF2 agree on its charge at mid-gap. From the vacuum, the 4 functionals' (+1/0) levels span 0.82 eV, or 39% of HSE06's gap.", "states": [{"charge": 1, "method": "HSE06", "net_spin_μB": 1, "structure": "One Ni lies 1.31 Å beyond the sheet's outer plane of atoms, in line with a site of Mo along the normal, with 3 Se at 2.33 (×2) and 2.36 Å and 1 Mo at 2.94 Å.", "largest_moments_μB": ["Ni 0.94"], "Bader_charges_e": ["Ni +0.53"], "one_electron_levels_in_the_gap_eV": {"HSE06": ["1.77: up, empty, 45% on Mo, 27% on Ni, 19% on Se, 9% on S", "1.85: down, empty, 48% on Mo, 24% on Ni, 19% on Se, 9% on S", "1.90: down, empty, 40% on Mo, 33% on Ni, 20% on Se, 7% on S"], "r²SCAN+rVV10 with spin–orbit coupling": ["0.30: empty", "1.29: empty", "1.39: empty"]}, "charge_correction_eV": 0.82, "nearest_atoms": ["Ni 0.00 0.00 -2.95", "Se 1.66 -1.01 -1.66", "Se -0.04 1.94 -1.66", "Se -1.72 -0.99 -1.68", "Mo -0.03 -0.02 -0.01"]}, {"charge": 0, "method": "HSE06", "net_spin_μB": 0, "structure": "One Ni lies 1.02 Å beyond the sheet's outer plane of atoms, in line with a site of Mo along the normal, with 3 Se at 2.20 Å and 1 Mo at 2.64 Å.", "Bader_charges_e": ["Ni +0.16"], "one_electron_levels_in_the_gap_eV": {"HSE06": ["0.04 (×2): filled, 55% on Mo, 22% on Ni, 14% on Se, 9% on S", "0.07: filled, 44% on Mo, 24% on Ni, 18% on S, 14% on Se"], "r²SCAN+rVV10 with spin–orbit coupling": ["0.08 (×4): filled", "0.11 (×2): filled"]}, "nearest_atoms": ["Ni 0.00 0.00 -2.67", "Se 1.71 -0.99 -1.71", "Se -1.71 -0.99 -1.71", "Se 0.00 1.98 -1.70", "Mo 0.00 0.00 -0.03", "Se 0.00 -3.73 -1.64", "Se 3.23 1.87 -1.64", "Se -3.23 1.87 -1.64"], "next_states_found": [{"higher_by_eV": {"HSE06": 0.48}, "net_spin_μB": 2, "structure": "One Ni lies 1.42 Å beyond the sheet's outer plane of atoms, in line with a site of Mo along the normal, with 3 Se at 2.36 (×2) and 2.40 Å and 1 Mo at 3.07 Å."}]}], "lowest_neutral_shapes_of_the_search": [{"method": "r²SCAN+rVV10, roughly, in the small cell", "above_the_lowest_eV": 0.0, "net_spin_μB": 0, "structure": "One Ni lies 0.98 Å beyond the sheet's outer plane of atoms, in line with a site of Mo along the normal, with 3 Se at 2.19 Å and 1 Mo at 2.63 Å."}, {"method": "r²SCAN+rVV10, roughly, in the small cell", "above_the_lowest_eV": 0.47, "net_spin_μB": 0, "structure": "One Ni lies 0.46 Å beyond the sheet's outer plane of atoms, in a hollow, with 3 Se at 2.13 Å and 3 Mo at 2.81 Å."}, {"method": "r²SCAN+rVV10, roughly, in the small cell", "above_the_lowest_eV": 1.03, "net_spin_μB": 2, "structure": "One Ni lies 1.24 Å beyond the sheet's outer plane of atoms, in line with a site of Mo along the normal, with 3 Se at 2.28 (×2) and 2.30 Å and 1 Mo at 2.89 Å."}, {"method": "r²SCAN+rVV10, roughly, in the small cell", "above_the_lowest_eV": 1.49, "net_spin_μB": 2, "structure": "One Ni lies 0.11 Å beyond the sheet's outer plane of atoms, in a hollow, with 3 Se at 2.12 and 2.15 (×2) Å and 3 Mo at 2.66 (×2) and 2.67 Å."}], "run_times": ["r²SCAN+rVV10 single point in our DFT code (48 atoms): 18 s on 4 vCPUs (AMD EPYC).", "r²SCAN+rVV10 rough relaxations of the search, up to eight in turn, in our DFT code, 20 runs (49 atoms): 169 to 5,066 s each on 4 vCPUs (AMD EPYC 9755).", "relaxations with a learned potential, and not DFT (49 atoms): 3 s on one shared H100.", "relaxations with the learned potential PET-MAD, and not DFT (49 atoms): 143 s on 16 vCPUs (AMD EPYC).", "r²SCAN+rVV10 single point in our DFT code, 4 runs (108 to 109 atoms): 32 to 193 s each on 16 vCPUs (AMD EPYC, AMD EPYC 9755).", "r²SCAN+rVV10 relaxation in our DFT code, 11 runs (109 atoms): 71 to 556 s each on 16 vCPUs (AMD EPYC 9755, Intel Xeon 6975P-C).", "HSE06 single point in our DFT code (108 atoms): 18 s on one H200.", "HSE06 relaxation in our DFT code, 8 runs (109 atoms): 14 to 37 s each on one H100.", "HSE06 search for a lower electronic state in our DFT code, 2 runs (109 atoms): 50 to 76 s each on one H100.", "r²SCAN+rVV10 search for a lower electronic state in our DFT code, 2 runs (109 atoms): 523 to 833 s each on 16 vCPUs (AMD EPYC 9755, Intel Xeon 6975P-C).", "screened hybrid single point in our DFT code (108 atoms): 24 s on one H200.", "screened hybrid single point with a search for a lower electronic state in our DFT code, 2 runs (109 atoms): 43 to 169 s each on one H100.", "rev-vdW-DF2 single point in our DFT code (108 atoms): 30 s on 16 vCPUs (AMD EPYC).", "rev-vdW-DF2 relaxation with a search for a lower electronic state in our DFT code, 2 runs (109 atoms): 77 to 398 s each on 16 vCPUs (AMD EPYC 9755).", "r²SCAN+rVV10 spin–orbit single point in our DFT code (108 atoms): 14 s on one H200.", "r²SCAN+rVV10 spin–orbit single point with a search for a lower electronic state in our DFT code, 2 runs (109 atoms): 19 to 59 s each on one H100.", "r²SCAN+rVV10 single point in our DFT code (243 atoms): 13 s on one H200.", "r²SCAN+rVV10 relaxation in our DFT code, 2 runs (244 atoms): 14 to 45 s each on one H100."]}